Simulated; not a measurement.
{"formula": "LaOS", "space_group": "I4/mmm", "property": "refractive index and optical absorption", "method": {"name": "r²SCAN by independent particles, moved to HSE06's gap, without excitons, local fields, phonons or spin–orbit coupling", "program": "dft", "known_error": "In our tests on 54 crystals with direct gaps over 1.2 eV, it missed the refractive index measured below the gap by 3% on average, while Abbe numbers were about a quarter too high, and absorption near the edge was often only half the measured."}, "notes": ["Local fields, which are strong in a molecule or a molecular ion, would lower the index most along its bonds, and can halve the birefringence. r²SCAN misplaces the f levels of La, so the transitions from or to them are unreliable.", "The onsets share the error of HSE06's gap. In our tests on 150 semiconductors to which it gave 1 to 4 eV, HSE06 missed the measured gap by 0.3 eV on average, and was up to about 1 eV too narrow in ionic ones.", "Coordinates of k are in the reciprocal axes of the conventional cell.", "The remaining notes are on the crystal's structure and ground state.", "The gap in r²SCAN is typically 20 to 30% too narrow, by our tests."], "caution": "Some of these results are doubtful; see the notes after them.", "structure": {"cell": {"a": 4.055, "c": 15.046}, "sites": [["La", "4e", 0, 0, 0.1666], ["O", "4d", 0, 0.5, 0.25], ["S", "4e", 0, 0, 0.4302]], "relaxed_in": "r²SCAN", "starting_structure": "a calculated one from the Alexandria database"}, "values": {"refractive_index_at_long_wavelengths": 2.17, "electronic_permittivity": 4.72, "refractive_index_at_589_nm": 2.24, "refractive_index_at_589_nm_by_polarisation": {"across c": 2.18, "along c": 2.36}, "birefringence_at_long_wavelengths": 0.157, "birefringence_at_589_nm": 0.177, "abbe_number": 22, "onset_of_direct_absorption_at_1_per_μm_eV": 3.65, "onset_above_band_gap_eV": 0.61, "onset_of_direct_absorption_at_10_per_μm_eV": 4.36, "direct_absorption_at_589_nm_per_μm": 0, "efficiency_of_an_ideal_solar_cell_0.5_μm_thick_by_direct_absorption_percent": 1.9}, "ground_state": {"method": "r²SCAN", "program": "dft", "energy_above_hull_meV_per_atom": 38, "magnetic_order": "none"}, "notes_on_the_results": {"notes": ["Every transition is moved up by 0.84 eV, which makes the least direct gap 3.05 eV, as in HSE06. That is also its band gap.", "The transition across r²SCAN's least direct gap, at the zone-boundary point k = (0, 0, 1), is weak: its Kane energy 2|p|²/m is 0.38 eV, as a mean over polarisations (0.57 across c and 0.00 along c). That is summed over the 2 transitions within about 0.03 eV of the lowest. The first transition at that point whose mean Kane energy is 1 eV or more lies 1.46 eV higher.", "Direct absorption that is under 1 per μm, but can still matter in a thick piece, begins at the least direct gap of 3.05 eV.", "Some polarisation reaches 1 per μm at 3.55 eV, and at 3.74 eV all of them do, a spread of 0.19 eV. By axis, it is first reached at 3.74 eV across c and 3.55 eV along c.", "Up to 10 eV, the mean ε₂, smoothed by 0.1 eV, has 5 peaks, of which the lowest in energy and the most prominent are 1.5 at 4.5 eV, 5.9 at 6.0 eV, 7.0 at 7.0 eV and 10 at 8.2 eV.", "Sunlight (AM1.5G) offers 1.6 mA/cm² above the band gap of 3.05 eV, of which a film 500 nm thick on a mirror, with no reflection at its front, absorbs 0.7. With only the radiative loss of a perfect absorber with that gap, a film's efficiency would be 1.9%.", "Spin–orbit coupling, which is left out, narrows the band gap by 0.06 eV, and may move the onsets by as much.", "The remaining notes are on the crystal's structure and ground state.", "The crystal lies 38 meV per atom above another structure of this formula, one from the Materials Project in space group Cmce."]}, "run_times": {"this_property": ["HSE06 single point with band energies (6 atoms, 64 k-points, bands at 3 k-points): 9 s on 16 vCPUs (AMD EPYC).", "r²SCAN single point with independent-particle optics (6 atoms, 147 k-points, 72 bands, k·p interpolation between the k-points): 28 s on 4 vCPUs (AMD EPYC).", "r²SCAN single point with independent-particle optics (6 atoms, 147 k-points, 1 k-point for the optics, 35 empty bands): 7 s on 4 vCPUs (AMD EPYC).", "Together these used 4.7 vCPU-minutes."]}}